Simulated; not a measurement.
{"formula": "Ca2MgAg5", "space_group": "I4/mmm", "property": "orbital make-up of the electronic states", "method": {"name": "r²SCAN, with Löwdin's projections of the states", "program": "our DFT code", "known_error": "In our tests on 61 crystals, our DFT code and VASP agreed within 0.05 eV on a centre and 1 point on a share nine times in ten, but another choice of orbitals often changes a share by 10 to 60% of itself, and typically moves a centre by 0.1 eV, or by 0.3 for an early metal's d and 0.7 for a metal's p."}, "notes": ["Our DFT code projects the states on free atoms' orbitals, made orthogonal by Löwdin's method, and our own script averages over energy, so counts and shares are approximate.", "A shell's centre is the mean energy of the middle 80% of its filled states, over all its element's atoms, and its marks are the means around their 10% and 90% points. Its count includes its share of the bonds, so a formally empty shell has one too.", "Energies are from the Fermi level, and states are counted down to −12 eV. A shell may have gaps between its marks, so its centre is a mean and needn't be a level. Weight in a distant band can pull a mark far out, and the centre too.", "Densities of states are of both spins, and are converged to about 5%, except beside narrow peaks and in dips. Those at the Fermi level are averaged over about 0.1 eV, so beside a steep edge they take in its tail.", "The empty d shell of Ca is projected on for the shares, and not for the counts.", "The d shell of Ca is wide enough to take in part of the neighbours' states, so its weight at the Fermi level can be too high."], "caution": "Some of these results are doubtful; see the notes after them.", "values": {"filled_shells": {"Ag 4d": {"electrons_per_atom": 9.9, "centre_eV": -4.96, "lower_mark_eV": -5.8, "upper_mark_eV": -4.0}}, "states_at_the_fermi_level_per_eV_per_atom": 0.34, "mean_states_per_eV_per_atom_in_ranges_from_the_fermi_level": {"−1.5 to 0 eV": 0.35, "−0.3 to 0 eV": 0.34, "0 to 0.3 eV": 0.34, "0 to 1.5 eV": 0.38}, "shares_at_the_fermi_level_percent": {"Ca 3d": 32, "Ag 4d": 5, "the rest": 63}, "states_at_the_fermi_level_per_eV_per_atom_of_its_element": {"Ca 3d": 0.43, "Ag 4d": 0.027}}, "structure": {"cell": {"a": 5.003, "c": 13.536}, "sites": [["Ca", "4e", 0, 0, 0.2568], ["Mg", "2a", 0, 0, 0], ["Ag", "2b", 0, 0, 0.5], ["Ag", "8g", 0, 0.5, 0.1067]], "relaxed_in": "r²SCAN", "starting_structure": "a calculated one from the Alexandria database"}, "ground_state": {"method": "r²SCAN", "program": "our DFT code", "energy_above_hull_meV_per_atom": 79, "magnetic_order": "none"}, "notes_on_the_results": {"notes": ["Within 1.5 eV of the Fermi level the density of states, per eV and atom and averaged over about 0.1 eV, is highest (0.43) at +1.00 eV. Within 1.5 eV of the Fermi level it is lowest (0.32) at the lower end of that range.", "The rest of the states lies in shells that aren't named, such as most elements' outer s, or in no orbital, as between the atoms. At the Fermi level it is so large that the named shells are a poor description. Most metals' empty p shells aren't projected on, so their neighbours' counts and shares take in part of that weight."]}, "run_times": {"this_property": ["Our DFT code, r²SCAN single point with density of states, 2 runs (8 atoms, 8×8×8 k-mesh, 14×14×14 k-mesh for the density of states): 20 s each on 16 vCPUs (AMD EPYC).", "Of these, the runs added for the analysis of the shells (methods run: r²SCAN) used 5.3 vCPU-minutes.", "Of these, the runs added for the analysis of the Fermi level (methods run: r²SCAN) used 5.3 vCPU-minutes.", "A calculation may also rest on runs that weren't added for it."]}}